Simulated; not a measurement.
{"formula": "Ba3SbP", "space_group": "P2_1/c", "property": "electric field gradients and quadrupole couplings", "method": {"name": "r²SCAN+rVV10", "program": "dft", "known_error": "In our tests on 74 crystals, 83 quadrupole couplings of various elements lay typically 10% from the measured ones, and within 25% four times in five, though small ones can be far off."}, "notes": ["The gradients are for atoms at rest. Vzz is the tensor's principal value of largest size. A coupling is the size of eQVzz/h, for the isotope's tabulated quadrupole moment Q (Stone, IAEA, INDC(NDS)-0833, 2021). A site's number counts its element's sites in the structure's order.", "Spin–orbit coupling is left out, which can move the gradients at and beside Sb. In our tests it moved some heavy elements' by next to nothing, and Bi's in Bi₂Se₃ by over half.", "The remaining notes are on the crystal's structure and ground state.", "Without spin–orbit coupling, a narrow gap in r²SCAN+rVV10 of a compound of Sb, Te, Hg or Tl can be too wide as well as too narrow."], "values": {"sites": {"Ba1": {"Vzz_1e21_V_per_m2": 16.5, "asymmetry": 0.5, "isotope": "137Ba", "quadrupole_coupling_size_MHz": 93.9, "highest_NQR_line_MHz": 48.9}, "Ba2": {"Vzz_1e21_V_per_m2": 14.1, "asymmetry": 0.46, "isotope": "137Ba", "quadrupole_coupling_size_MHz": 80.2, "highest_NQR_line_MHz": 41.5}, "Ba3": {"Vzz_1e21_V_per_m2": 9.18, "asymmetry": 0.77, "isotope": "137Ba", "quadrupole_coupling_size_MHz": 52.4, "highest_NQR_line_MHz": 28.6}, "Sb": {"Vzz_1e21_V_per_m2": -3.61, "asymmetry": 0.7, "Vzz_axis": "at 30° to its shortest bond (to Ba)", "isotope": "121Sb", "quadrupole_coupling_size_MHz": 47.3, "highest_NQR_line_MHz": 13.2}, "P": {"Vzz_1e21_V_per_m2": 2.15, "asymmetry": 0.72}}}, "structure": {"cell": {"a": 9.634, "b": 8.948, "c": 9.319, "beta": 100.26}, "sites": [["Ba", "4e", 0.0464, 0.0005, 0.2192], ["Ba", "4e", 0.2602, 0.6109, 0.0783], ["Ba", "4e", 0.3718, 0.2082, 0.9793], ["Sb", "4e", 0.4062, 0.5654, 0.7628], ["P", "4e", 0.0636, 0.216, 0.5159]], "relaxed_in": "r²SCAN+rVV10", "starting_structure": "a calculated one from the Alexandria database"}, "ground_state": {"method": "r²SCAN+rVV10", "program": "dft", "energy_above_hull_meV_per_atom": 29, "magnetic_order": "none"}, "notes_on_the_results": {"notes": ["By Löwdin's projections, Sb's p orbital along the axis of Vzz holds 1.33 electrons, and the two across it 1.32 each on average. These counts move charge from anions to cations, so they compare only between sites with like neighbours, and to about 0.03 electron. In our tests an imbalance of under 0.2 electron followed the gradient poorly."]}, "run_times": {"this_property": ["r²SCAN+rVV10 single point with electric field gradients (20 atoms, 54 k-points): 18 s on 16 vCPUs (AMD EPYC).", "r²SCAN+rVV10 single point (20 atoms, 54 k-points): 30 s on 16 vCPUs (AMD EPYC).", "Together these used 13 vCPU-minutes."]}}